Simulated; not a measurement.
{"formula": "ThSe2I2", "space_group": "P-1", "property": "electric field gradients and quadrupole couplings", "method": {"name": "r²SCAN+rVV10", "program": "dft", "known_error": "In our tests on 74 crystals, 83 quadrupole couplings of various elements lay typically 10% from the measured ones, and within 25% four times in five, though small ones can be far off."}, "notes": ["The gradients are for atoms at rest. Vzz is the tensor's principal value of largest size. A coupling is the size of eQVzz/h, for the isotope's tabulated quadrupole moment Q (Stone, IAEA, INDC(NDS)-0833, 2021). A site's number counts its element's sites in the structure's order.", "Spin–orbit coupling is left out, which can move the gradients at and beside Th and I. In our tests it moved some heavy elements' by next to nothing, and Bi's in Bi₂Se₃ by over half.", "We haven't compared a gradient at Th with measurement, so the known error doesn't cover it.", "The remaining notes are on the crystal's structure and ground state.", "The gap in r²SCAN+rVV10 is typically 20 to 30% too narrow, by our tests."], "structure": {"cell": {"a": 7.674, "b": 7.846, "c": 8.067, "alpha": 64.2, "beta": 66.75, "gamma": 60.93}, "sites": [["Th", "2i", 0.139, 0.2159, 0.0032], ["Se", "2i", 0.0599, 0.5992, 0.6821], ["Se", "2i", 0.2399, 0.4608, 0.1198], ["I", "2i", 0.1987, 0.9823, 0.7373], ["I", "2i", 0.4108, 0.8074, 0.2617]], "relaxed_in": "r²SCAN+rVV10", "starting_structure": "a calculated one from the Alexandria database"}, "values": {"sites": {"Th": {"Vzz_1e21_V_per_m2": 1.99, "asymmetry": 0.7, "isotope": "229Th", "quadrupole_coupling_size_MHz": 150, "highest_NQR_line_MHz": 41.6}, "Se1": {"Vzz_1e21_V_per_m2": 52.6, "asymmetry": 0.01}, "Se2": {"Vzz_1e21_V_per_m2": 51.7, "asymmetry": 0.02}, "I1": {"Vzz_1e21_V_per_m2": -15.7, "asymmetry": 0.63, "Vzz_axis": "at 89° to its shortest bond (to Th)", "isotope": "127I", "quadrupole_coupling_size_MHz": 261, "highest_NQR_line_MHz": 73.4}, "I2": {"Vzz_1e21_V_per_m2": -17.4, "asymmetry": 0.47, "Vzz_axis": "at 88° to its shortest bond (to Th)", "isotope": "127I", "quadrupole_coupling_size_MHz": 289, "highest_NQR_line_MHz": 83.3}}}, "ground_state": {"method": "r²SCAN+rVV10", "program": "dft", "energy_above_hull_meV_per_atom": 0, "magnetic_order": "none"}, "notes_on_the_results": {"notes": ["By Löwdin's projections, I1's p orbital along the axis of Vzz holds 1.84 electrons, and the two across it 1.70 each on average; I2's p orbital along the axis of Vzz holds 1.85 electrons, and the two across it 1.70 each on average. These counts move charge from anions to cations, so they compare only between sites with like neighbours, and to about 0.03 electron. In our tests an imbalance of under 0.2 electron followed the gradient poorly."]}, "run_times": {"this_property": ["r²SCAN+rVV10 single point with electric field gradients (10 atoms, 5×5×5 k-mesh): 24 s on 16 vCPUs (Intel Xeon).", "r²SCAN+rVV10 single point (10 atoms, 5×5×5 k-mesh): 36 s on 16 vCPUs (Intel Xeon).", "Together these used 16 vCPU-minutes."]}}